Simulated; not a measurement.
{"formula": "Na2Zn2O3", "space_group": "P2_1/c", "property": "spin–orbit splittings at the band edges", "method": {"name": "r²SCAN with spin–orbit coupling", "program": "dft", "known_error": "In our tests on 11 semiconductors with no atom heavier than tellurium, r²SCAN's split-off energies were typically 5% under the measured ones (in Carrier and Wei, arXiv:cond-mat/0403409), while its gaps are usually too narrow, and its spin splittings have had only one test against measurement (Sakano et al., arXiv:1205.3005)."}, "notes": ["The bands, and so the gap, were made self-consistent with spin–orbit coupling, with no atom moved.", "The crystal has an inversion, which with time reversal keeps every level twofold, so no band's spins are split.", "The remaining notes are on the crystal's structure and ground state.", "A real form can lie above another if it is made at high pressure or temperature. DFT can also misrank two forms, as r²SCAN puts rutile above anatase, and hcp Co above bcc.", "The gap of an oxide of Zn, Cd, In or tetravalent Sn in r²SCAN is often half the real one."], "structure": {"cell": {"a": 5.782, "b": 5.88, "c": 5.925, "beta": 118.13}, "sites": [["Na", "4e", 0.1383, 0.1565, 0.4037], ["Zn", "4e", 0.3406, 0.6233, 0.5786], ["O", "2a", 0, 0, 0], ["O", "4e", 0.3586, 0.5886, 0.2453]], "relaxed_in": "r²SCAN", "starting_structure": "a calculated one from the Materials Project"}, "values": {"r²SCAN_gap_without_the_coupling_eV": 1.57, "r²SCAN_gap_with_the_coupling_eV": 1.57, "valence_top_at": "Γ", "conduction_bottom_at": "Γ", "valence_spin_splitting_meV": 0, "valence_spin_splitting_coefficient_α_eV_Å": 0, "conduction_spin_splitting_meV": 0, "conduction_spin_splitting_coefficient_α_eV_Å": 0}, "ground_state": {"method": "r²SCAN", "program": "dft", "energy_above_hull_meV_per_atom": 6, "magnetic_order": "none"}, "notes_on_the_results": {"notes": ["Without the coupling, neither edge is a threefold level that lies clear of the other bands, so no split-off energy is given.", "The remaining notes are on the crystal's structure and ground state.", "The crystal lies 6 meV per atom above another structure of this formula, one from the Materials Project in space group P4_32_12."]}, "run_times": {"this_property": ["r²SCAN+SOC single point with band energies (14 atoms, 60 k-points, with a search for the band edges over many further k-points): 17 s on 16 vCPUs (AMD EPYC)."]}}